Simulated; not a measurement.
{"formula": "Zn3SeS2", "space_group": "Cc", "property": "spin–orbit splittings at the band edges", "method": {"name": "r²SCAN with spin–orbit coupling", "program": "dft", "known_error": "In our tests on 11 semiconductors with no atom heavier than tellurium, r²SCAN's split-off energies were typically 5% under the measured ones (in Carrier and Wei, arXiv:cond-mat/0403409), while its gaps are usually too narrow, and its spin splittings have had only one test against measurement (Sakano et al., arXiv:1205.3005)."}, "notes": ["The bands, and so the gap, were made self-consistent with spin–orbit coupling, with no atom moved.", "The remaining notes are on the crystal's structure and ground state.", "The gap in r²SCAN is typically 20 to 30% too narrow, by our tests."], "values": {"r²SCAN_gap_without_the_coupling_eV": 2.37, "r²SCAN_gap_with_the_coupling_eV": 2.32, "valence_top_at": "Γ", "conduction_bottom_at": "Γ", "valence_split_off_energy_eV": 0.18, "valence_spin_splitting_meV": 0, "valence_spin_splitting_coefficient_α_eV_Å": "under 0.05", "conduction_spin_splitting_meV": 0, "conduction_spin_splitting_coefficient_α_eV_Å": "under 0.05"}, "structure": {"cell": {"a": 6.712, "b": 11.627, "c": 6.709, "beta": 109.44}, "sites": [["Zn", "4a", 0, 0.0828, 0], ["Zn", "4a", 0.0154, 0.2437, 0.5009], ["Zn", "4a", 0.0186, 0.4101, 0.0133], ["Se", "4a", 0.3861, 0.0848, 0.129], ["S", "4a", 0.3858, 0.2524, 0.6301], ["S", "4a", 0.3866, 0.417, 0.1297]], "relaxed_in": "r²SCAN", "starting_structure": "a calculated one from the Alexandria database"}, "ground_state": {"method": "r²SCAN", "program": "dft", "energy_above_hull_meV_per_atom": 6, "magnetic_order": "none"}, "notes_on_the_results": {"notes": ["Without the coupling, the valence edge at Γ has three levels within 39 meV. With it, the second pair of levels there lies 29 meV lower than the first, and the third 192 meV lower. That fits one threefold level which the crystal field has split, with a split-off energy of 175 meV, though the levels' orbitals weren't examined.", "Without the coupling, the conduction edge isn't a threefold level that lies clear of the other bands, so it gets no split-off energy.", "Spins at the valence edge: the band's two branches lie within 1 meV of each other. Near Γ they have no splitting that is linear in k, or one with a coefficient under 0.05 eV Å.", "Spins at the conduction edge: the band's two branches lie within 1 meV of each other. Near Γ they have no splitting that is linear in k, or one with a coefficient under 0.05 eV Å."]}, "run_times": {"this_property": ["r²SCAN+SOC single point with band energies (12 atoms, 36 k-points, with a search for the band edges): 7.5 min on 16 vCPUs (Intel Xeon)."]}}